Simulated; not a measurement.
{"formula": "Ti3ZnAl2", "space_group": "Cmmm", "property": "a calculation that gave no result", "of": {"calculation": "magnetocrystalline anisotropy", "settings": {"functional": "r2SCAN", "self-consistent": false}}, "method": {"name": "magnetocrystalline anisotropy, for the crystal as relaxed in r²SCAN", "program": "dft"}, "notes": ["The remaining notes are on the crystal's structure and ground state.", "r²SCAN can give a metal moments that are too large, or that the real one lacks, and can choose the wrong order."], "structure": {"cell": {"a": 3.931, "b": 11.793, "c": 4.136}, "sites": [["Ti", "2a", 0, 0, 0], ["Ti", "4i", 0, 0.3337, 0], ["Zn", "2c", 0.5, 0, 0.5], ["Al", "4j", 0, 0.1645, 0.5]], "relaxed_in": "r²SCAN", "starting_structure": "a calculated one from the Alexandria database"}, "ground_state": {"method": "r²SCAN", "program": "dft", "energy_above_hull_meV_per_atom": 0, "magnetic_order": "antiferromagnetic"}, "notes_on_the_results": {"notes": ["The anisotropy is not settled, since the spins' response to spin–orbit coupling could not be solved."]}, "run_times": {"this_calculation": ["r²SCAN single point with force-theorem magnetic anisotropy, stopped by an error (12 atoms, 300 k-points, spin-polarised): 35 s on 16 vCPUs (AMD EPYC)."]}}